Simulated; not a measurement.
{"formula": "ThCu3Al2", "space_group": "Cmmm", "property": "electric field gradients and quadrupole couplings", "method": {"name": "r²SCAN", "program": "dft", "known_error": "In our tests on 74 crystals, 83 quadrupole couplings of various elements lay typically 10% from the measured ones, and within 25% four times in five, though small ones can be far off."}, "notes": ["The gradients are for atoms at rest. Vzz is the tensor's principal value of largest size. A coupling is the size of eQVzz/h, for the isotope's tabulated quadrupole moment Q (Stone, IAEA, INDC(NDS)-0833, 2021). A site's number counts its element's sites in the structure's order.", "Spin–orbit coupling is left out, which can move the gradients at and beside Th. In our tests it moved some heavy elements' by next to nothing, and Bi's in Bi₂Se₃ by over half.", "We haven't compared a gradient at Th with measurement, so the known error doesn't cover it."], "caution": "Some of these results are doubtful; see the notes after them.", "structure": {"cell": {"a": 5.317, "b": 8.917, "c": 4.15}, "sites": [["Th", "2a", 0, 0, 0], ["Cu", "2c", 0.5, 0, 0.5], ["Cu", "4i", 0, 0.3383, 0], ["Al", "4f", 0.25, 0.25, 0.5]], "relaxed_in": "r²SCAN", "starting_structure": "a guess, made by putting other elements into another crystal's structure, and relaxing or resizing it with learned potentials"}, "values": {"sites": {"Th": {"Vzz_1e21_V_per_m2": -2.45, "asymmetry": 0.65, "isotope": "229Th", "quadrupole_coupling_size_MHz": 184, "highest_NQR_line_MHz": 51.5}, "Cu1": {"Vzz_1e21_V_per_m2": -3.25, "asymmetry": 0.53, "Vzz_axis": "along c", "isotope": "63Cu", "quadrupole_coupling_size_MHz": 17.3, "highest_NQR_line_MHz": 9.04}, "Cu2": {"Vzz_1e21_V_per_m2": -2.79, "asymmetry": 0.89, "Vzz_axis": "along c", "isotope": "63Cu", "quadrupole_coupling_size_MHz": 14.8, "highest_NQR_line_MHz": 8.34}, "Al": {"Vzz_1e21_V_per_m2": 0.64, "asymmetry": 0.71, "isotope": "27Al", "quadrupole_coupling_size_MHz": 2.26, "highest_NQR_line_MHz": 0.628}}}, "ground_state": {"method": "r²SCAN", "program": "dft", "energy_above_hull_meV_per_atom": 0, "magnetic_order": "none"}, "notes_on_the_results": {"notes": ["By Löwdin's projections, Cu1's d orbitals hold 9.70 electrons, and dxy + dx²−y² − (dxz + dyz)/2 − dz² is −0.03, with z along the axis of Vzz; Cu2's d orbitals hold 9.69 electrons, and dxy + dx²−y² − (dxz + dyz)/2 − dz² is 0.00, with z along the axis of Vzz. These counts move charge from anions to cations, so they compare only between sites with like neighbours, and to about 0.03 electron. A positive imbalance makes Vzz more positive, but uneven p orbitals, which aren't counted, often outweigh it.", "At Th and Al, a coarser mesh of k-points may change the gradient by up to a quarter, or by 0.04 × 10²¹ V/m² where it is small.", "Where the asymmetry is near 1, Vzz's sign and axis say little."]}, "run_times": {"this_property": ["r²SCAN single point with electric field gradients (6 atoms, 3,780 k-points): 13 s on 16 vCPUs (AMD EPYC).", "r²SCAN single point with electric field gradients (6 atoms, 1,872 k-points): 16 s on 4 vCPUs (AMD EPYC).", "r²SCAN single point (6 atoms, 864 k-points): 11 s on 4 vCPUs (AMD EPYC).", "Together these used 5.3 vCPU-minutes."]}}